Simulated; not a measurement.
{"formula": "SiB6", "space_group": "Pm-3m", "property": "relaxed structure and ground state", "method": {"name": "AM05", "program": "VASP 6.6.1", "in_general": "The crystal is relaxed with density functional theory in VASP, a plane-wave PAW code, using AM05, a GGA functional, with spin. DFT starts from a learned potential's guess (PET-MAD or PET-OMat) where that lies near the starting structure, and from the starting structure too where the guess goes far. A few collinear magnetic orders are tried wherever a moment survives, and the relaxation keeps the starting symmetry unless such an order lowers it. All this is at 0 K, for perfectly ordered crystals, without zero-point energy, spin–orbit coupling, a Hubbard U or long-range dispersion forces. VASP gives the energies, forces and stresses, and our own optimiser moves the atoms and the cell, with the stress corrected for the finite cutoff."}, "caution": "Some of these results are doubtful; see the notes after them.", "values": {"volume_Å3_per_atom": 9.92, "density_g_per_cm3": 2.22, "formation_energy_eV_per_atom": 0.489, "band_gap_eV": 0.1, "least_direct_gap_eV": 0.57, "magnetic_order": "none"}, "structure": {"cell": {"a": 4.11}, "sites": [["Si", "1a", 0, 0, 0], ["B", "6f", 0.2001, 0.5, 0.5]], "relaxed_in": "AM05", "starting_structure": "a calculated one from the Materials Project", "before_relaxation": {"space_group": "Pm-3m", "cell": {"a": 4.134}, "sites": [["Si", "1a", 0, 0, 0], ["B", "6f", 0.2, 0.5, 0.5]]}}, "notes_on_the_results": {"notes": ["Relaxed SiB₆: space group Pm-3m, 7 atoms in the primitive cell, 9.92 Å³ per atom, 2.22 g/cm³", "Neighbours: Si has 24 B at 3.02 Å. B has 5 B (1 at 1.64 and 4 at 1.74 Å).", "Formation energy: 0.489 eV per atom, from Si (space group Fd-3m) and α-rhombohedral B (space group R-3m).", "Magnetism: no moments survive from a start with parallel spins.", "Band gap (AM05): 0.10 eV, indirect, from X to M. The least direct gap is 0.57 eV, at X."], "on_the_method": {"caveats": ["This cubic structure comes from an early report, and calculations find it mechanically unstable. Real SiB₆ is a far larger, disordered orthorhombic crystal."]}}, "run_times": {"this_calculation": ["The learned potential PET-MAD, first guess at the structure, which DFT may not use (7 atoms): 17 s on 4 vCPUs (AMD EPYC).", "VASP, AM05 single point (7 atoms, 5×5×5 k-mesh, spin-polarised, light settings): 6 s on 16 vCPUs (Intel Xeon).", "The learned potential PET-OMat, finite-difference Hessian to precondition DFT's relaxation, 3 runs (7 atoms): 9 to 13 s each on 4 vCPUs (AMD EPYC), summing to 31 s.", "VASP, AM05 relaxation, 3 runs (7 atoms, 3 steps): from 12 s (128 k-points) to 18 s (250 k-points) on 16 vCPUs, summing to 43 s.", "VASP, AM05 single point with band energies (7 atoms, 250 k-points, bands at 100 k-points): 14 s on 16 vCPUs (AMD EPYC).", "Together these used 20 vCPU-minutes."]}}